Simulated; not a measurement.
{"formula": "AgCuZnSnSe4", "space_group": "I-4", "property": "point defect", "of": {"defect": "Ni on Sn's site"}, "method": {"name": "HSE06 supercell at one k-point, with the atoms held where r²SCAN+rVV10 left them after a search in PBEsol, and corrected for its size", "program": "VASP 6.6.1, with our DFT code for the band gap and the permittivities, and pydefect 0.10.1 for the correction", "known_error": "Twelve levels of V to Ni in five semiconductors, none an oxide or halide, lay 0.2 eV too near the valence band on average and up to 0.75."}, "notes": ["Only the nearest neighbours are listed, so longer bonds may be left out.", "The remaining notes are on the crystal's structure and ground state.", "r²SCAN+rVV10 puts Cu's and Ag's filled d levels too high, so such a compound's gap is typically 0.6 to 1.1 eV too narrow, and can close."], "caution": "Some of these results are doubtful; see the notes after them.", "structure": {"cell": {"a": 5.804, "c": 11.531}, "sites": [["Ag", "2a", 0, 0, 0], ["Cu", "2c", 0, 0.5, 0.25], ["Zn", "2b", 0, 0, 0.5], ["Sn", "2d", 0, 0.5, 0.75], ["Se", "8g", 0.2257, 0.2497, 0.3727]], "relaxed_in": "r²SCAN+rVV10", "starting_structure": "a calculated one from the Open Quantum Materials Database"}, "values": {"host_band_gap_eV": 0.79, "stable_charges": null, "transition_levels": [{"charges": "+1/-1", "above_valence_band_eV": null, "below_conduction_band_eV": null}, {"charges": "-1/-2", "above_valence_band_eV": 0.62, "below_conduction_band_eV": 0.17}]}, "ground_state": {"method": "r²SCAN+rVV10", "program": "our DFT code", "energy_above_hull_meV_per_atom": 21, "magnetic_order": "none"}, "notes_on_the_results": {"notes": ["Charges from +2 to −4 were calculated, in a supercell of 48 atoms whose images lie 10.8 Å apart. There, at one mean-value k-point, away from Γ, VASP relaxed 34 defect structures with PBEsol, and then, with r²SCAN+rVV10, the best at each charge that the defect held. A relaxation stops, often at its first step in the second functional, once it is predicted to gain under 4 meV more in the first or 8 meV in the second, and that gain is counted. One that runs out of steps may have up to 50 meV left. The size correction (after Kumagai and Oba) uses a static permittivity of 12.4 to 12.9 by axis, from our DFT code's perturbation theory with r²SCAN. That functional gives this crystal a direct gap of only 0.13 eV, so the permittivity is a rough one, from a coarse k-mesh that avoids the points of high symmetry.", "VASP then ran HSE06 on six of the defect's structures and on the perfect cell, with the atoms held. Those are the states that were stable in r²SCAN or might become so, with any other spin that lay lowest in PBEsol but that neither of the two could hold, and the hybrid hasn't tested any other charge. The valence-band top is the perfect cell's highest level, moved by r²SCAN's step from its k-point to the true top, and the gap of 0.8 eV is HSE06's by our DFT code. These values leave out spin–orbit coupling, which narrows the ground state's gap by 0.04 eV.", "As the Fermi level rises through the gap, the defect's charge seems to go from +1 to −1, then −2. (+1/−1) isn't settled: at a charge of 0, a further hole may well be held like the one before it, but this method can't show by how much. The charge of +1 may not be stable at all, since the state at a charge of 0 may lie lower. (−1/−2) lies 0.62 eV above the valence-band top and 0.17 eV below the conduction-band bottom.", "Counting from the valence-band top, the study from r²SCAN+rVV10's energies, in the same gap, has (+2/0) at 0.18 eV; (0/−1) at 0.31 eV. Not all of that study's levels are settled.", "At a charge of −2, with two unpaired electrons and 83% of the atoms' spin on one Ni, it has 4 Se at 2.38 to 2.40 Å, where Sn had 4 Se at 2.58 Å. At a charge of −1, with three unpaired electrons and 58% of the atoms' spin on one Ni, it has 4 Se at 2.37 Å, where Sn had 4 Se at 2.58 Å. At a charge of +1, with one unpaired electron and 67% of the atoms' spin on one Ni, it has 4 Se at 2.34 Å, where Sn had 4 Se at 2.58 Å.", "In HSE06 some of the charge is in a band at a charge of −4, so that state is left out.", "At a charge of +1 a carrier has a wide orbital, which in so small a cell gains up to 0.11 eV too much by exchange with itself, so it may be bound that much less.", "Where Ni has a partly filled d or f shell, its levels are less sure, since its structures and spins come from semilocal functionals, and a hybrid too can misplace such a shell. That near the conduction-band bottom, and at so high a charge, (−1/−2) may not lie in the gap at all, given the error of the correction for the cell's size.", "These further numbers aren't settled. By HSE06's own states, at +2, +1, 0, −1, −2 and −4, (0/−1) lies 0.44 eV inside the valence band, and (+1/−1) lies 0.05 eV above the valence-band top. The energy of so spread a hole depends on the cell. At its one k-point, the perfect crystal's highest filled level lies 0.17 eV below the valence-band top, and the hole gains up to 0.11 eV by exchange with itself."]}, "run_times": {"this_property": ["Our DFT code, r²SCAN single point, 2 runs (8 atoms): 15 s (200 k-points) and 30 s (4×4×4 k-mesh) on 4 vCPUs.", "Our DFT code, r²SCAN single point with band energies, 4 runs (8 atoms): from 11 s (5×5×5 k-mesh, bands at 4 k-points) to 27 s (128 k-points, bands at 97 k-points) on 4 vCPUs (Intel Xeon 6975P-C), summing to 64 s.", "Our DFT code, HSE06 single point with band energies, 2 runs (8 atoms, 75 k-points): 46 s (bands at 3 k-points) and 68 s (bands at 1 k-point) on 16 vCPUs (AMD EPYC).", "Our DFT code, HSE06 single point (8 atoms, 75 k-points): 39 s on 16 vCPUs (AMD EPYC).", "Our DFT code, r²SCAN DFPT permittivity and Born charges with their ground state (8 atoms, 4×4×4 k-mesh): 11 min on 4 vCPUs (Intel Xeon 6975P-C).", "Our DFT code, r²SCAN DFPT Γ-point phonons with their ground state (8 atoms, 4×4×4 k-mesh): 23 min on 4 vCPUs (AMD EPYC 9R45).", "pydefect, finite-size charge corrections, 41 runs: 2 to 3 s each on 4 vCPUs (AMD EPYC), summing to 98 s.", "Its runs, timed or not, include those on the perfect crystal, and the semilocal search for the defect's structures."]}}